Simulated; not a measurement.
{"formula": "Y(OH)3", "space_group": "P6_3/m", "property": "point defect", "of": {"defect": "La on Y's site"}, "method": {"name": "r²SCAN supercell at one k-point, searched from several starting structures in PBEsol, corrected for its size, and set against HSE06's band edges", "program": "VASP 6.6.1, with our DFT code for the band edges and the permittivity, and pydefect 0.10.1 for the correction"}, "notes": ["Charges from +2 to −2 were calculated, in a supercell of 84 atoms whose images lie 9.5 Å apart. There, at one mean-value k-point, away from Γ, VASP relaxed 18 defect structures with PBEsol, and then, with r²SCAN, the best at each charge that the defect held. A relaxation stops, often at its first step in the second functional, once it is predicted to gain under 4 meV more in the first or 8 meV in the second, and that gain is counted. One that runs out of steps may have up to 50 meV left. The size correction (after Kumagai and Oba) uses a static permittivity of 7 to 43 by axis.", "An electron that might trap itself beside it wasn't sought. This La has its usual valence at a charge of 0, so at −2 the last electrons may be trapped on the host's atoms beside it. This La has no valence electron left to give once the defect's charge is 0, so at +2 the further holes are on the host's atoms. Only the nearest neighbours are listed, so longer bonds may be left out.", "The remaining notes are on the crystal's structure and ground state.", "The gap in r²SCAN is typically 20 to 30% too narrow, by our tests."], "caution": "Some of these results are doubtful; see the notes after them.", "structure": {"cell": {"a": 6.28, "c": 3.532}, "sites": [["Y", "2c", "1/3", "2/3", 0.25], ["O", "6h", 0.396, 0.0846, 0.25], ["H", "6h", 0.2767, 0.1381, 0.25]], "relaxed_in": "r²SCAN", "starting_structure": "a measured one from the Crystallography Open Database"}, "values": {"stable_charges": null, "transition_levels": null, "formation_energy_with_fermi_level_at_valence_band_top_eV": null, "formation_energy_with_fermi_level_in_mid_gap_eV": null}, "ground_state": {"method": "r²SCAN", "program": "our DFT code", "energy_above_hull_meV_per_atom": 0, "magnetic_order": "none"}, "notes_on_the_results": {"notes": ["The band edges are HSE06's, by our DFT code, 5.6 eV apart. Aligned by the mean electrostatic potential, HSE06's valence-band top lies 0.82 eV below r²SCAN's, and its conduction-band bottom 0.39 eV above r²SCAN's, whose gap is 4.35 eV with the supercell's settings. Unless it is said below, a deep level stays put while those edges move, so its depth changes by that edge's shift.", "The defect's levels aren't settled, since at a charge of −2 the whole cell rearranged.", "The study goes on without counting those runs of the defect, so none of the numbers below is settled. The perfect crystal itself may gain by the distortion that one of the defect's states sets off. As the Fermi level rises through the gap, the defect's charge goes from +2 to 0, then −1, then −2. (+2/0) isn't settled: at a charge of +1, its electron might trap itself in so polar a crystal, and no distortion that would trap it was calculated. Whatever that state's energy, the charges +2 and 0 cross 0.24 eV above the valence-band top and 5.31 eV below the conduction-band bottom. The charge of 0 may not be stable at all, since the state at a charge of +1 may lie lower. (0/−1) lies 5.12 eV above the valence-band top and 0.43 eV below the conduction-band bottom. (−1/−2) lies 5.40 eV above the valence-band top and 0.16 eV below the conduction-band bottom.", "At a charge of 0, it has 9 O at 2.50 to 2.56 Å and 6 H at 2.78 to 2.90 Å, where Y had 9 O at 2.41 to 2.45 Å and 6 H at 2.76 Å. At a charge of −1, with one unpaired electron and 58% of the atoms' spin on six O, it has 9 O at 2.48 to 2.56 Å and 7 H at 2.76 to 2.94 Å, where Y had 9 O at 2.41 to 2.45 Å and 6 H at 2.76 Å. At a charge of +2, it has 9 O at 2.44 to 2.79 Å and 4 H at 2.79 to 2.91 Å, where Y had 9 O at 2.41 to 2.45 Å and 6 H at 2.76 Å (of which 2 H are now 3.24 to 3.84 Å away), and one O atom has moved 2.4 Å off its site, and two O have formed a bond of 1.47 Å. At a charge of −2, it has 9 O at 2.46 to 2.57 Å and 6 H at 2.79 to 2.93 Å, where Y had 9 O at 2.41 to 2.45 Å and 6 H at 2.76 Å (of which 1 H is now 3.03 Å away).", "Formation energy, not settled: 0.23 eV with the Fermi level in mid-gap (−0.25 eV at the valence-band top and −0.35 eV at the conduction-band bottom), under the conditions of growth that favour the defect most, with chemical potentials, counted from the elements at 0 K, of −6.92 eV for La and −7.05 eV for Y, in equilibrium with solid La(OH)₃ from the Materials Project. Where the energy is below zero, the defect would form until it had moved the Fermi level.", "At a charge of −1 the defect can capture a hole from the valence-band top, which frees 5.12 eV. Its luminescence isn't settled, since its levels aren't, so these numbers are only for information. The atoms then move, by 1.4 amu^½ Å in mass-weighted distance, and give 1.29 eV to phonons, so the emission peaks at 3.83 eV. Of that relaxation, 0.35 eV is the correction for the cell's size, mostly for the ions' polarisation beyond it. The motion and its forces are only those within the cell. By the forces that set off that motion, the phonons' mean energy is 130 meV, and so the Huang–Rhys factor is 9.9. That makes the band 0.97 eV wide at half its height in the cold, and 0.97 eV at 300 K. The two states' parabolas cross 2.8 eV up, which is the classical barrier to capture without light. Any error in HSE06's gap passes into these energies.", "At a charge of −2 at least one starting structure didn't settle, or rearranged the whole cell, and is left out. Where La has a partly filled d or f shell, its levels are less sure, since r²SCAN misplaces such a shell. That near the conduction-band bottom, and at so high a charge, (−1/−2) may not lie in the gap at all, given the error of the correction for the cell's size. Not every starting structure settled in the search for a distortion that traps a hole at a charge of 0, so a lower state at a charge of +1 may have been missed.", "These further numbers aren't settled. Another state at a charge of −2 isn't counted, since the whole cell rearranged. If it is counted, then by r²SCAN's own states, at +2, 0, −1 and −2, (0/−2) lies 1.05 eV below the conduction-band bottom. At a charge of +1 the search for a trapped hole found one that is bound by 0.87 eV, but without the hole that structure didn't settle. The distortion that traps the hole costs 2.08 eV, so that its light would peak at 2.60 eV. With a calculated band mass of 0.6 free-electron masses, a hydrogen-like model would bind the electron at a charge of +1 by roughly 0.19 eV.", "The remaining notes are on the crystal's structure and ground state.", "Learned potentials relaxed some other structures of this formula and put them higher, and DFT didn't calculate them, so one may still be lower."], "on_the_method": {"known_error": "This sort of defect wasn't checked systematically, but donors' levels deeper than 0.1 eV were 0.4 eV from measured ones on average, and anion vacancies' 0.6 eV; formation energies were 0.5 eV off for Schottky and Frenkel pairs, nearly all in halides, and a like calculation of neutral oxygen vacancies was 0.8 eV off."}}, "run_times": {"this_property": ["Our DFT code, r²SCAN single point (14 atoms, 112 k-points): 4 s on 4 vCPUs (Intel Xeon).", "Our DFT code, HSE06 single point (14 atoms, 54 k-points): 5 s on 16 vCPUs (Intel Xeon).", "Our DFT code, r²SCAN single point with band energies (14 atoms, 200 k-points, bands at 4 k-points): 6 s on 4 vCPUs (Intel Xeon).", "Our DFT code, r²SCAN DFPT Γ-point phonons, permittivity and Born charges with their ground state (14 atoms, 112 k-points, further k-points of its own for the field's response): 14 s on 16 vCPUs (AMD EPYC).", "pydefect, finite-size charge corrections, 32 runs: 2 to 5 s each on 4 vCPUs (AMD EPYC), summing to 1.7 min.", "Its runs, timed or not, include those on the perfect crystal, and any on an element, but not those behind its hull of competing phases."]}}